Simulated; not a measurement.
{"formula": "Ag2GeSiTe4", "space_group": "Fmm2", "property": "electronic permittivity and Born charges", "method": {"name": "HSE06 perturbation theory, with the ions held, on the structure from r²SCAN+rVV10", "program": "dft", "known_error": "In our tests of HSE06 on 19 crystals without moments, the electronic permittivity was typically 2% from the measured one, and at worst 35% too low."}, "notes": ["The structure's stability wasn't tested in HSE06.", "The remaining notes are on the crystal's structure and ground state.", "The ground state's two gaps alone don't show whether spin–orbit coupling has inverted the bands.", "r²SCAN+rVV10 puts Cu's and Ag's filled d levels too high, so such a compound's gap is typically 0.6 to 1.1 eV too narrow, and can close."], "caution": "Some of these results are doubtful; see the notes after them.", "structure": {"cell": {"a": 8.201, "b": 9.843, "c": 11.857}, "sites": [["Ag", "8b", 0.25, 0.25, 0], ["Ge", "4a", 0, 0, 0.2319], ["Si", "4a", 0, 0, 0.7604], ["Te", "8c", 0, 0.2222, 0.6589], ["Te", "8d", 0.2497, 0, 0.8922]], "relaxed_in": "r²SCAN+rVV10", "starting_structure": "a calculated one from the Alexandria database"}, "values": {"electronic_permittivity": null, "refractive_index": null, "principal_refractive_indices": null, "birefringence": null, "reflectance_below_the_gap": null, "electronic_polarisability_Å3_per_formula_unit": null, "electronic_permittivity_tensor": null, "born_charges_e": null}, "ground_state": {"method": "r²SCAN+rVV10", "program": "dft", "energy_above_hull_meV_per_atom": 72, "magnetic_order": "none"}, "notes_on_the_results": {"notes": ["The numbers that follow are only as calculated, and are too unsure to count as results. The response to a field didn't converge with the k-points of our usual mesh, and no finer one was run. The DFT code puts the error of ε∞ at 2.1.", "Electronic permittivity ε∞, with the ions held: 8.93 along a, 21.09 along b and 8.35 along c, with a mean of 12.79. Well below the gap and above the vibrations, the mean gives a refractive index of 3.576, and the birefringence is 1.704.", "Born charges in e, as means over directions: Ag +1.05 (principal values +0.83, +1.14 and +1.17), Ge +3.29 (principal values +1.00, +2.15 and +6.73), Si +2.48 (principal values +1.60, +2.66 and +3.19), Te1 −2.59 (principal values −5.34, −1.29 and −1.15), Te2 −1.34 (principal values −2.25, −1.04 and −0.73).", "Where the gap without exact exchange is narrow or closed, as it is here, HSE06's electronic permittivity can be far off.", "Spin–orbit coupling may invert the bands, and these values, which leave it out, could then be far off."]}, "run_times": {"this_property": ["HSE06 single point (8 atoms, 45 k-points): 38 s on 16 vCPUs (Intel Xeon).", "HSE06 DFPT permittivity and Born charges with their ground state (8 atoms, 45 k-points, 2,160-point k-mesh for the field's response in a reduced basis, 2×2×2 k-mesh for the exact exchange in that response): 74 min on 32 vCPUs (Intel Xeon).", "Together these used 39 vCPU-hours."]}}